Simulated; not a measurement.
{"formula": "Cd3ZnS4", "space_group": "P-43m", "property": "point defect", "of": {"defect": "Al on Zn's site"}, "method": {"name": "r²SCAN supercell at one k-point, searched from several starting structures in PBEsol, corrected for its size, and set against HSE06's band edges", "program": "VASP 6.6.1, with our DFT code for the band edges and the permittivity, and pydefect 0.10.1 for the correction", "known_error": "Twenty donors' levels were 0.15 eV from measured ones on average, but the seven deeper than 0.1 eV were 0.4 off and the worst 1.4; formation energies were 0.5 eV off for Schottky and Frenkel pairs, nearly all in halides, and a like calculation of neutral oxygen vacancies was 0.8 eV off."}, "notes": ["Charges from +1 to −1 were calculated, in a supercell of 48 atoms whose images lie 10.0 Å apart. There, at one mean-value k-point, away from Γ, VASP relaxed ten defect structures with PBEsol, and then, with r²SCAN, the best at each charge that the defect held. A relaxation stops, often at its first step in the second functional, once it is predicted to gain under 4 meV more in the first or 8 meV in the second, and that gain is counted. One that runs out of steps may have up to 50 meV left. The size correction (after Kumagai and Oba) uses a static permittivity of 9.1.", "Only the nearest neighbours are listed, so longer bonds may be left out.", "The remaining notes are on the crystal's structure and ground state.", "The gap in r²SCAN is typically 20 to 30% too narrow, by our tests."], "caution": "Some of these results are doubtful; see the notes after them.", "structure": {"cell": {"a": 5.753}, "sites": [["Cd", "3c", 0, 0.5, 0.5], ["Zn", "1a", 0, 0, 0], ["S", "4e", 0.2365, 0.2365, 0.2365]], "relaxed_in": "r²SCAN", "starting_structure": "a calculated one from the Materials Project"}, "values": {"host_band_gap_eV": 2.33, "stable_charges": [1, 0], "transition_levels": [{"charges": "+1/0", "above_valence_band_eV": 2.3, "below_conduction_band_eV": 0.03, "kind": "shallow donor"}], "formation_energy_with_fermi_level_at_valence_band_top_eV": {"+1": -1.93, "0": 0.37}, "formation_energy_with_fermi_level_in_mid_gap_eV": -0.76, "growth_for_these_energies": {"favours_the_defect": "most", "chemical_potentials_from_elements_at_0_K_eV": {"Al": -0.82, "Zn": -0.34}, "in_equilibrium_with": ["the phases into which the crystal would decompose, in its place", "elemental Cd", "solid CdS from the Materials Project", "solid ZnS from the Materials Project", "solid CdAl₂S₄ from the Materials Project"]}}, "ground_state": {"method": "r²SCAN", "program": "our DFT code", "energy_above_hull_meV_per_atom": 13, "magnetic_order": "none"}, "notes_on_the_results": {"notes": ["Aligned by the mean electrostatic potential, HSE06's valence-band top lies 0.40 eV below r²SCAN's, and its conduction-band bottom 0.20 eV above r²SCAN's, whose gap is 1.73 eV with the supercell's settings. Unless it is said below, a deep level stays put while those edges move, so its depth changes by that edge's shift.", "The level (+1/0) is shallow: no deeper state of its electron was found by a search that began in PBEsol, and a hydrogen-like model with a calculated band mass of 0.17 free-electron masses binds it by roughly 0.029 eV.", "At a charge of +1, it has 4 S at 2.30 Å, where Zn had 4 S at 2.36 Å.", "These energies put the crystal 13 meV per atom above its competing phases of other formulas, which is within the functional's error, so it is taken as level with them, which narrows the chemical potentials' range or fixes them.", "At a charge of −1 the extra electrons spread widely from each of the search's usual starting structures that settled in PBEsol, whose conduction band lies too low. So three distorted starting structures were relaxed again at a k-point where that band lies 0.36 eV higher. The lowest structure that kept those electrons localised was relaxed in r²SCAN at the usual k-point, and kept them there too.", "With the Fermi level at the valence-band top, the formation energy is 4.85 eV at a charge of −1. By these runs that charge is never stable, and in a larger cell the defect may not keep it.", "With the Fermi level less than 1.93 eV above the valence-band top its energy is below zero, so it would form until it had pushed the Fermi level back."]}, "run_times": {"this_property": ["Our DFT code, r²SCAN single point (8 atoms, 54 k-points): 11 s on 4 vCPUs (Intel Xeon).", "Our DFT code, HSE06 single point (8 atoms, 54 k-points): 15 s on 16 vCPUs (AMD EPYC).", "Our DFT code, r²SCAN single point with band energies (8 atoms, 5×5×5 k-mesh, bands at 4 k-points): 6 s on 4 vCPUs (AMD EPYC).", "Our DFT code, r²SCAN DFPT Γ-point phonons, permittivity and Born charges with their ground state (8 atoms, 5×5×5 k-mesh, further k-points of its own for the field's response): 21 s on 16 vCPUs (AMD EPYC).", "pydefect, finite-size charge corrections, 10 runs: 2 s each on 4 vCPUs, summing to 20 s.", "Its runs, timed or not, include those on the perfect crystal, and any on an element, but not those behind its hull of competing phases."]}}